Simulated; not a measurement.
{"series": "Permittivity and gap: rock-salt MgO with 2 Be for Mg in 16 formula units, with its cations in a quasi-random order, as a (hkl) film at +2% biaxial strain", "what_changes": "the film's plane", "about": "These values are gathered from the members' own records, and the series may have further members that aren't given here. A pair of members is compared in the methods that have both. The methods disagree on it if two put it in opposite orders, each by more than any stated margin, and it's otherwise too close to tell if one is within that margin. Signs are counted likewise. A percentage is null where the mean size is within the margin. Agreement between methods doesn't show that they're right.", "quantities": [{"quantity": "1000 over the static permittivity normal to the film", "methods_and_checks": ["DFT in VASP at 0 K, in small ordered cells, from structures that the learned potential PET-MAD proposed. Each functional has its own relaxations. Of the checks against measurements that bear on such cells, r²SCAN+rVV10 passed 2 and missed 2, as the members' records say. It missed the check of changes with doping and alloying. A doped cell is one arrangement in one shape of cell, either of which can decide the sign of a change. Measured films of about Mg₁₃Be₃O₁₆ have a permittivity of 18 (Lee and others), nearly twice MgO's, which this method misses: r²SCAN+rVV10 gives about 9.6, against MgO's 9.5."], "members": [{"member": "(001)", "note": "By formal charges, its ions' shifts give a polarisation in µC/cm² of 20.4 in r²SCAN+rVV10, 20 in PBEsol and 19.7 in the LDA.", "r²SCAN+rVV10": 120.1, "PBEsol": 113.1, "LDA": 117.5}, {"member": "(111)", "note": "By formal charges, its ions' shifts give a polarisation in µC/cm² of 21 in r²SCAN+rVV10, 20.7 in PBEsol and 20.4 in the LDA.", "r²SCAN+rVV10": 98.7, "PBEsol": 92.6, "LDA": 98.9}], "agreement": {"margin": 0.9, "all methods": {"on_each_member's_sign": {"agree": 2, "disagree": 0}, "on_each_pair's_order": {"agree": 1, "disagree": 0}}, "PBEsol against r²SCAN+rVV10": {"on_each_member's_sign": {"agree": 2, "disagree": 0}, "on_each_pair's_order": {"agree": 1, "disagree": 0}, "mean_difference": -6.55, "mean_absolute_difference_as_percent_of_the_mean_size": 6.0, "mean_absolute_difference_in_changes_between_members_as_percent_of_their_mean_size": 4.2}, "LDA against r²SCAN+rVV10": {"on_each_member's_sign": {"agree": 2, "disagree": 0}, "on_each_pair's_order": {"agree": 1, "disagree": 0}, "mean_difference": -1.2, "mean_absolute_difference_as_percent_of_the_mean_size": 1.3, "mean_absolute_difference_in_changes_between_members_as_percent_of_their_mean_size": 13.1}}}, {"quantity": "1000 over the mean static permittivity", "methods_and_checks": ["DFT in VASP at 0 K, in small ordered cells, from structures that the learned potential PET-MAD proposed. Each functional has its own relaxations. Of the checks against measurements that bear on such cells, r²SCAN+rVV10 passed 2 and missed 2, as the members' records say. It missed the check of changes with doping and alloying. A doped cell is one arrangement in one shape of cell, either of which can decide the sign of a change. Measured films of about Mg₁₃Be₃O₁₆ have a permittivity of 18 (Lee and others), nearly twice MgO's, which this method misses: r²SCAN+rVV10 gives about 9.6, against MgO's 9.5."], "members": [{"member": "(001)", "note": "By formal charges, its ions' shifts give a polarisation in µC/cm² of 20.4 in r²SCAN+rVV10, 20 in PBEsol and 19.7 in the LDA.", "r²SCAN+rVV10": 95.3, "PBEsol": 89.3, "LDA": 95.0}, {"member": "(111)", "note": "By formal charges, its ions' shifts give a polarisation in µC/cm² of 21 in r²SCAN+rVV10, 20.7 in PBEsol and 20.4 in the LDA.", "r²SCAN+rVV10": 96.7, "PBEsol": 90.7, "LDA": 96.8}], "agreement": {"margin": 0.8, "all methods": {"on_each_member's_sign": {"agree": 2, "disagree": 0}, "on_each_pair's_order": {"agree": 1, "disagree": 0}}, "PBEsol against r²SCAN+rVV10": {"on_each_member's_sign": {"agree": 2, "disagree": 0}, "on_each_pair's_order": {"agree": 1, "disagree": 0}, "mean_difference": -6.0, "mean_absolute_difference_as_percent_of_the_mean_size": 6.2, "mean_absolute_difference_in_changes_between_members_as_percent_of_their_mean_size": 0.0}, "LDA against r²SCAN+rVV10": {"on_each_member's_sign": {"agree": 2, "disagree": 0}, "on_each_pair's_order": {"agree": 1, "disagree": 0}, "mean_difference": -0.1, "mean_absolute_difference_as_percent_of_the_mean_size": 0.2, "mean_absolute_difference_in_changes_between_members_as_percent_of_their_mean_size": 28.6}}}, {"quantity": "the permittivity between fields of ±1 MV/cm normal to the film", "methods_and_checks": ["DFT in VASP at 0 K, in small ordered cells, from structures that the learned potential PET-MAD proposed. Each functional has its own relaxations. For such cells it has no check against measurements. A doped cell is one arrangement in one shape of cell, either of which can decide the sign of a change."], "members": [{"member": "(001)", "r²SCAN+rVV10": 8.34, "PBEsol": 8.85, "LDA": 8.5}, {"member": "(111)", "r²SCAN+rVV10": 10.1, "PBEsol": 10.8, "LDA": 10.1}], "agreement": {"margin": 0.3, "all methods": {"on_each_member's_sign": {"agree": 2, "disagree": 0}, "on_each_pair's_order": {"agree": 1, "disagree": 0}}, "PBEsol against r²SCAN+rVV10": {"on_each_member's_sign": {"agree": 2, "disagree": 0}, "on_each_pair's_order": {"agree": 1, "disagree": 0}, "mean_difference": 0.605, "mean_absolute_difference_as_percent_of_the_mean_size": 6.6, "mean_absolute_difference_in_changes_between_members_as_percent_of_their_mean_size": 10.8}, "LDA against r²SCAN+rVV10": {"on_each_member's_sign": {"agree": 2, "disagree": 0}, "on_each_pair's_order": {"agree": 1, "disagree": 0}, "mean_difference": 0.08, "mean_absolute_difference_as_percent_of_the_mean_size": 0.9, "mean_absolute_difference_in_changes_between_members_as_percent_of_their_mean_size": 9.1}}}, {"quantity": "the gap, in eV", "methods_and_checks": ["DFT in VASP at 0 K, in small ordered cells, from structures that the learned potential PET-MAD proposed. Each functional has its own relaxations, but for the hybrids and any G₀W₀, which are on the r²SCAN+rVV10 structures. Of the checks against measurements that bear on such cells, HSE06 passed 1 and missed none, as the members' records say. A doped cell is one arrangement in one shape of cell, either of which can decide the sign of a change."], "members": [{"member": "(001)", "r²SCAN+rVV10": 5.26, "PBEsol": 4.24, "LDA": 4.6, "HSE06": 6.19, "dielectric-dependent hybrid": 7.57}, {"member": "(111)", "r²SCAN+rVV10": 5.14, "PBEsol": 4.12, "LDA": 4.48, "HSE06": 6.07, "dielectric-dependent hybrid": 7.44}], "agreement": {"margin": 0.02, "all methods": {"on_each_member's_sign": {"agree": 2, "disagree": 0}, "on_each_pair's_order": {"agree": 1, "disagree": 0}}, "PBEsol against r²SCAN+rVV10": {"on_each_member's_sign": {"agree": 2, "disagree": 0}, "on_each_pair's_order": {"agree": 1, "disagree": 0}, "mean_difference": -1.02, "mean_absolute_difference_as_percent_of_the_mean_size": 19.6, "mean_absolute_difference_in_changes_between_members_as_percent_of_their_mean_size": 0.0}, "LDA against r²SCAN+rVV10": {"on_each_member's_sign": {"agree": 2, "disagree": 0}, "on_each_pair's_order": {"agree": 1, "disagree": 0}, "mean_difference": -0.66, "mean_absolute_difference_as_percent_of_the_mean_size": 12.7, "mean_absolute_difference_in_changes_between_members_as_percent_of_their_mean_size": 0.0}, "HSE06 against r²SCAN+rVV10": {"on_each_member's_sign": {"agree": 2, "disagree": 0}, "on_each_pair's_order": {"agree": 1, "disagree": 0}, "mean_difference": 0.93, "mean_absolute_difference_as_percent_of_the_mean_size": 17.9, "mean_absolute_difference_in_changes_between_members_as_percent_of_their_mean_size": 0.0}, "dielectric-dependent hybrid against r²SCAN+rVV10": {"on_each_member's_sign": {"agree": 2, "disagree": 0}, "on_each_pair's_order": {"agree": 1, "disagree": 0}, "mean_difference": 2.31, "mean_absolute_difference_as_percent_of_the_mean_size": 44.3, "mean_absolute_difference_in_changes_between_members_as_percent_of_their_mean_size": 8.3}}}]}